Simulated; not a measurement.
{"formula": "MnAl", "space_group": "I4_1/amd", "property": "orbital make-up of the electronic states", "method": {"name": "r²SCAN, with Löwdin's projections of the states", "program": "our DFT code", "known_error": "In our tests on 61 crystals, our DFT code and VASP agreed within 0.05 eV on a centre and 1 point on a share nine times in ten, but another choice of orbitals often changes a share by 10 to 60% of itself, and typically moves a centre by 0.1 eV, or by 0.3 for an early metal's d and 0.7 for a metal's p."}, "notes": ["Our DFT code projects the states on free atoms' orbitals, made orthogonal by Löwdin's method, and our own script averages over energy, so counts and shares are approximate.", "A shell's centre is the mean energy of the middle 80% of its filled states, over all its element's atoms, and its marks are the means around their 10% and 90% points. Its count includes its share of the bonds, so a formally empty shell has one too.", "Energies are from the Fermi level, and states are counted down to −12 eV, or −17 for Al 3p. A shell may have gaps between its marks, so its centre is a mean and needn't be a level. Weight in a distant band can pull a mark far out, and the centre too.", "Densities of states are of both spins, and are converged to about 5%, except beside narrow peaks and in dips. Those at the Fermi level are averaged over about 0.1 eV, so beside a steep edge they take in its tail.", "The rest of the states lies in shells that aren't named, such as most elements' outer s, or in no orbital, as between the atoms. Most metals' empty p shells aren't projected on, so their neighbours' counts and shares take in part of that weight.", "The remaining notes are on the crystal's structure and ground state.", "r²SCAN can give a metal moments that are too large, or that the real one lacks, and can choose the wrong order.", "r²SCAN's large moments on Mn made several metals' volumes over 5% too large in our tests."], "caution": "The crystal's structure or ground state is in some doubt; see the notes after the results.", "values": {"filled_shells": {"Mn 3d": {"electrons_per_atom": 5.8, "centre_eV": -2.29, "lower_mark_eV": -4.1, "upper_mark_eV": -0.7}, "Al 3p": {"electrons_per_atom": 2.5, "centre_eV": -3.54, "lower_mark_eV": -7.3, "upper_mark_eV": -0.7}}, "states_at_the_fermi_level_per_eV_per_atom": 0.36, "mean_states_per_eV_per_atom_in_ranges_from_the_fermi_level": {"−1.5 to 0 eV": 0.77, "−0.3 to 0 eV": 0.48, "0 to 0.3 eV": 0.3, "0 to 1.5 eV": 0.45}, "shares_at_the_fermi_level_percent": {"Mn 3d": 63, "Al 3p": 28, "the rest": 9}, "states_at_the_fermi_level_per_eV_per_atom_of_its_element": {"Mn 3d": 0.45, "Al 3p": 0.2}}, "structure": {"origin_choice": 2, "cell": {"a": 3.673, "c": 8.257}, "sites": [["Mn", "4a", 0, 0.75, 0.125], ["Al", "4b", 0, 0.25, 0.375]], "relaxed_in": "r²SCAN", "starting_structure": "a calculated one from the Alexandria database"}, "ground_state": {"method": "r²SCAN", "program": "our DFT code", "energy_above_hull_meV_per_atom": 37, "magnetic_order": "ferromagnetic"}, "notes_on_the_results": {"notes": ["Within 1.5 eV of the Fermi level the density of states, per eV and atom and averaged over about 0.1 eV, is highest (1.00) at −1.30 eV. Within 1.5 eV of the Fermi level it is lowest (0.28) at +0.20 eV.", "The remaining notes are on the crystal's structure and ground state.", "The crystal lies 37 meV per atom above another structure of this formula, one from the Materials Project in space group P4/mmm."]}, "run_times": {"this_property": ["Our DFT code, r²SCAN single point with density of states (4 atoms, 11×11×11 k-mesh, 20×20×20 k-mesh for the density of states, spin-polarised): 20 s on 16 vCPUs (Intel Xeon)."]}}